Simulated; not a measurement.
{"formula": "Sr2IrO4", "space_group": "I4_1/acd", "property": "magnetocrystalline anisotropy and orbital moments", "method": {"name": "r²SCAN with spin–orbit coupling, by second variation with a local stand-in for r²SCAN's exchange–correlation kernel in the spins' response", "program": "dft", "known_error": "On 20 ferromagnetic metals in our tests, given their measured structures and orders, it had the measured easy direction for 15 and the anisotropy constant within a factor of two for 10, but another order can reverse its sign."}, "notes": ["These values belong to the calculated collinear order, which may well not be the real one, and another order would have others.", "The finest k-mesh has 1,176 points, with 210 empty bands and a smearing of 0.1 eV.", "An element's sites are numbered as they come in the structure.", "The remaining notes are on the crystal's structure and ground state.", "Without a U, r²SCAN can turn an insulating oxide or halide with moments into a metal.", "The magnetic orders were compared without spin–orbit coupling, which is strong on Ir, and can change which is lowest.", "r²SCAN can give a metal moments that are too large, or that the real one lacks, and can choose the wrong order."], "caution": "The crystal's structure or ground state is in some doubt; see the notes after the results.", "structure": {"origin_choice": 2, "cell": {"a": 5.477, "c": 25.912}, "sites": [["Sr", "16d", 0, 0.25, 0.0504], ["Ir", "8a", 0, 0.25, 0.375], ["O", "16d", 0, 0.25, 0.2953], ["O", "16f", 0.1954, 0.4454, 0.125]], "relaxed_in": "r²SCAN", "starting_structure": "a measured one from the Crystallography Open Database"}, "values": {"anisotropy_constant_MJ_per_m3": null}, "measured": ["The measured direction of the moments is along a, for the antiferromagnetic component of a canted order, at 90 K, by resonant magnetic x-ray scattering, on a single crystal (Boseggia et al., arXiv:1212.5912, 2012).", "A measured direction is that of the real order, which may not be the calculated one, and can change with temperature."], "ground_state": {"method": "r²SCAN", "program": "dft", "energy_above_hull_meV_per_atom": 7, "magnetic_order": "ferromagnetic", "kind_of_order_is_decided_in_this_method": false}, "notes_on_the_results": {"notes": ["None of the figures below is given as a value, since it is an oxide or a halide that comes out as a metal, which is often false and then spoils the anisotropy.", "Spin–orbit coupling is added to the collinear state by second variation. In r²SCAN the spin moments within atomic spheres are Ir 0.46, O2 0.12 μB. The net spin moment gives μ₀M = 0.12 T.", "The spins come out lying in the plane at right angles to c. Along c they cost 4.84 meV per magnetic atom more, so K = −7.99 MJ/m³, to within about 0.48 from the k-points and their smearing.", "Orbital moments within atomic spheres, in second variation, with the spins along c and then along a, and positive where parallel to the atom's spin: Ir 0.133 and 0.151; O1 0.006 and 0.004; O2 0.003 and 0.027 μB.", "The remaining notes are on the crystal's structure and ground state.", "The magnetic order is undecided, since the lowest states are too close to rank with confidence.", "The Ir ions lie on a symmetry axis and, by a rough count from the net moment, may have their d level partly filled. Uniform strains that split it led to no clearly lower state, but no run started from a Jahn–Teller distortion that alternates from ion to ion. So r²SCAN could have missed a gap that needs such a distortion, or an order of the orbitals or charges.", "The ground state's Fermi level lies about 0.7 eV below a gap of about 0.8 eV, with 4 holes between them for every 28 atoms.", "Spin–orbit coupling takes the ground state's density of states at the Fermi level from 0.34 to 0.26 per eV per atom.", "Spin–orbit coupling takes the ground state's largest spin moment from 0.44 to 0.09 μB."]}, "run_times": {"this_property": ["r²SCAN single point with force-theorem magnetic anisotropy, 2 runs (28 atoms, 147 k-points, spin-polarised): 2.0 min and 6.3 min (1,176-point k-mesh for the non-self-consistent bands) on 16 vCPUs (AMD EPYC).", "pymatgen, Ewald sums of magnetic dipoles: 1 s on 4 vCPUs (AMD EPYC).", "Together these used 2.2 vCPU-hours."]}}